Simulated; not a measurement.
{"formula": "SrLaRh2Ga4", "space_group": "Amm2", "property": "relaxed structure and formation energy", "method": {"name": "r²SCAN", "program": "dft", "known_error": "On alloys and other crystals with few anions or none in our tests, it missed measured formation enthalpies by 0.05 eV per atom and volumes by 1.5% on average. Its competing phases and elements may have used any of our builds. Put on one zero, their energies agreed within 0.13 meV per atom in nine of ten, but about one magnetic run in fifty ended in another state."}, "notes": ["A learned potential took the relaxation's first steps, and DFT finished it. No distortion of lower symmetry was looked for, except any that an order of spins or orbitals brings, so the crystal may be unstable against one.", "The hull is built from a list of measured and predicted phases of these elements, in the same method. Most of those were relaxed by a learned potential and then loosely by DFT, which in a few left the potential's cell as it was.", "In our tests the cohesive energies of 22 transition metals missed by 0.4 eV per atom on average, and a compound carries its elements' errors in proportion.", "The states at the Fermi level are averaged over about 0.1 eV.", "A label such as Rh1 counts that element's sites, in the structure's order.", "Our list of phases has no other structure of this formula, so none was compared."], "values": {"formation_energy_eV_per_atom": -0.727, "energy_above_hull_meV_per_atom": 61, "cohesive_energy_eV_per_atom": 4.22, "band_gap_eV": 0.0, "states_at_fermi_level_per_eV_per_atom": 0.46, "unenhanced_sommerfeld_coefficient_mJ_per_K2_per_mol_of_atoms": 1.08, "density_g_per_cm3": 7.19, "volume_Å3_per_atom": 20.53, "magnetic_order": "none", "dimensions_of_bonding": 3, "is_polar": true, "nearest_neighbours_Å": {"Rh–Ga": 2.55, "La–Rh": 2.84, "Sr–Rh": 2.92}, "neighbours": {"Sr": "3 Rh (1 at 2.92 and 2 at 3.21 Å) and 10 Ga (2 at 3.28, 4 at 3.29 and 4 at 3.48 Å)", "La": "3 Rh (1 at 2.84 and 2 at 3.27 Å) and 10 Ga (2 at 3.29, 4 at 3.30 and 4 at 3.49 Å)", "Rh1": "6 Ga (2 at 2.55 and 4 at 2.58 Å) and 3 Sr (1 at 2.92 and 2 at 3.21 Å)", "Rh2": "6 Ga (4 at 2.58 and 2 at 2.61 Å) and 3 La (1 at 2.84 and 2 at 3.27 Å)", "Ga1": "3 Rh (2 at 2.58 and 1 at 2.61 Å), 3 Ga (1 at 2.83 and 2 at 2.86 Å), 3 Sr (1 at 3.28 and 2 at 3.48 Å) and 2 La at 3.30 Å", "Ga2": "3 Rh (1 at 2.55 and 2 at 2.58 Å), 3 Ga (2 at 2.86 and 1 at 2.87 Å), 3 La (1 at 3.29 and 2 at 3.49 Å) and 2 Sr at 3.29 Å"}, "shortest_distances_of_other_pairs_Å": {"Sr–La": 3.86}, "lowest_mixture_of_other_formulas": [{"formula": "LaRh2Ga2", "space_group": "I4/mmm", "share_of_atoms": 0.625, "formation_energy_eV_per_atom": -0.9, "structure_is_from": "OQMD"}, {"formula": "SrGa2", "space_group": "P6/mmm", "share_of_atoms": 0.375, "formation_energy_eV_per_atom": -0.602, "structure_is_from": "the Materials Project"}], "energy_above_that_mixture_meV_per_atom": 61}, "structure": {"cell": {"a": 7.329, "b": 4.188, "c": 10.702}, "sites": [["Sr", "2a", 0, 0, 0], ["La", "2b", 0.5, 0, 0.112], ["Rh", "2a", 0, 0, 0.2727], ["Rh", "2b", 0.5, 0, 0.847], ["Ga", "4c", 0.193, 0, 0.7237], ["Ga", "4c", 0.3045, 0, 0.3882]], "relaxed_in": "r²SCAN", "before_relaxation": {"source": "a calculated one from the Open Quantum Materials Database", "space_group": "Amm2", "cell": {"a": 7.369, "b": 4.243, "c": 10.588}, "sites": [["Sr", "2a", 0, 0, 0], ["La", "2b", 0.5, 0, 0.1214], ["Rh", "2a", 0, 0, 0.2758], ["Rh", "2b", 0.5, 0, 0.8519], ["Ga", "4c", 0.1935, 0, 0.7218], ["Ga", "4c", 0.3047, 0, 0.3999]]}}, "notes_on_the_results": {"notes": ["The formation energy is relative to fcc Sr (ferromagnetic in r²SCAN, unlike the real metal; the moments lower that metal by about 8 meV per Sr atom), double hcp La, fcc Rh and α-Ga.", "No lower state came from starting with parallel or opposed spins."]}, "run_times": {"relaxation_and_ground_state": ["The learned potential PET-MAD, first guess at the structure, which DFT may not use (8 atoms): 10 s on 4 vCPUs (AMD EPYC).", "r²SCAN single point, 8 runs (8 atoms): from 10 s (240 k-points, light settings) to 26 s (240 k-points, spin-polarised, light settings) on 4 vCPUs (AMD EPYC), summing to 2.5 min.", "r²SCAN single point, 4 runs (16 atoms, spin-polarised, light settings): from 11 s (120 k-points) to 18 s (150 k-points) on 16 vCPUs (AMD EPYC), summing to 53 s.", "r²SCAN relaxation (8 atoms, 240 k-points, 6 steps): 14 s on 16 vCPUs (AMD EPYC).", "r²SCAN single point with band energies (8 atoms, 300 k-points, bands at 244 k-points): 15 s on 16 vCPUs (AMD EPYC).", "Together these used 32 vCPU-minutes."]}}